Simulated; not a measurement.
{"formula": "Ba3Au4Ga4", "space_group": "Immm", "property": "orbital make-up of the electronic states", "method": {"name": "r²SCAN, with Löwdin's projections of the states", "program": "our DFT code", "known_error": "In our tests on 61 crystals, our DFT code and VASP agreed within 0.05 eV on a centre and 1 point on a share nine times in ten, but another choice of orbitals often changes a share by 10 to 60% of itself, and typically moves a centre by 0.1 eV, or by 0.3 for an early metal's d and 0.7 for a metal's p."}, "notes": ["Our DFT code projects the states on free atoms' orbitals, made orthogonal by Löwdin's method, and our own script averages over energy, so counts and shares are approximate.", "A shell's centre is the mean energy of the middle 80% of its filled states, over all its element's atoms, and its marks are the means around their 10% and 90% points. Its count includes its share of the bonds, so a formally empty shell has one too.", "Energies are from the Fermi level, and states are counted down to −12 eV, or −17 for Ba 5p, Ga 4s and Ga 4p. A shell may have gaps between its marks, so its centre is a mean and needn't be a level. Weight in a distant band can pull a mark far out, and the centre too.", "Densities of states are of both spins, and are converged to about 5%, except beside narrow peaks and in dips. Those at the Fermi level are averaged over about 0.1 eV, so beside a steep edge they take in its tail.", "The rest of the states lies in shells that aren't named, such as most elements' outer s, or in no orbital, as between the atoms. Most metals' empty p shells aren't projected on, so their neighbours' counts and shares take in part of that weight.", "The empty d shell of Ba is projected on for the shares, and not for the counts.", "The d shell of Ba is wide enough to take in part of the neighbours' states, so its weight at the Fermi level can be too high.", "These states are calculated without spin–orbit coupling, which would split Au 5d and Ba 5p."], "structure": {"cell": {"a": 4.597, "b": 4.628, "c": 26.705}, "sites": [["Ba", "2a", 0, 0, 0], ["Ba", "4j", 0.5, 0, 0.3496], ["Au", "4i", 0, 0, 0.4455], ["Au", "4j", 0.5, 0, 0.1991], ["Ga", "4i", 0, 0, 0.2499], ["Ga", "4j", 0.5, 0, 0.1012]], "relaxed_in": "r²SCAN", "starting_structure": "a calculated one from the Alexandria database"}, "values": {"filled_shells": {"Ba 5p": {"electrons_per_atom": 6.0, "centre_eV": -13.71, "lower_mark_eV": -14.0, "upper_mark_eV": -13.0}, "Au 5d": {"electrons_per_atom": 9.7, "centre_eV": -4.84, "lower_mark_eV": -5.7, "upper_mark_eV": -3.9}, "Ga 4s": {"electrons_per_atom": 1.5, "centre_eV": -5.99, "lower_mark_eV": -8.3, "upper_mark_eV": -1.8}, "Ga 4p": {"electrons_per_atom": 2.5, "centre_eV": -2.49, "lower_mark_eV": -7.2, "upper_mark_eV": -0.3}}, "states_at_the_fermi_level_per_eV_per_atom": 0.62, "mean_states_per_eV_per_atom_in_ranges_from_the_fermi_level": {"−1.5 to 0 eV": 0.46, "−0.3 to 0 eV": 0.55, "0 to 0.3 eV": 0.63, "0 to 1.5 eV": 0.55}, "shares_at_the_fermi_level_percent": {"Ga 4p": 50, "Ba 5d": 29, "Au 5d": 6, "Ga 4s": 4, "the rest": 12}, "states_at_the_fermi_level_per_eV_per_atom_of_its_element": {"Ba 5d": 0.67, "Au 5d": 0.096, "Ga 4s": 0.063, "Ga 4p": 0.85}}, "ground_state": {"method": "r²SCAN", "program": "our DFT code", "energy_above_hull_meV_per_atom": 39, "magnetic_order": "none"}, "notes_on_the_results": {"notes": ["Within 1.5 eV of the Fermi level the density of states, per eV and atom and averaged over about 0.1 eV, is highest (0.65) at +0.10 eV. Within 1.5 eV of the Fermi level it is lowest (0.26) at the lower end of that range."]}, "run_times": {"this_property": ["Our DFT code, r²SCAN single point with density of states, 2 runs (11 atoms, 8×8×8 k-mesh, 15×15×15 k-mesh for the density of states): 80 s to 1.8 min each on 16 vCPUs (AMD EPYC).", "Of these, the runs added for the analysis of the shells (methods run: r²SCAN) used 21 vCPU-minutes.", "Of these, the runs added for the analysis of the Fermi level (methods run: r²SCAN) used 28 vCPU-minutes.", "A calculation may also rest on runs that weren't added for it."]}}